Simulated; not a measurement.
{"formula": "Ba2SmInTe5", "space_group": "Cmc2_1", "property": "relaxed structure and ground state", "method": {"name": "vdW-DF3-opt2", "program": "VASP 6.6.1", "in_general": "The crystal is relaxed with density functional theory in VASP, a plane-wave PAW code, using vdW-DF3-opt2, a nonlocal van der Waals functional, with spin. DFT starts from a learned potential's guess (PET-MAD or PET-OMat) where that lies near the starting structure, and from the starting structure too where the guess goes far. A few collinear magnetic orders are tried wherever a moment survives, and the relaxation keeps the starting symmetry unless such an order lowers it. All this is at 0 K, for perfectly ordered crystals, without zero-point energy, spin–orbit coupling or a Hubbard U. VASP gives the energies, forces and stresses, and our own optimiser moves the atoms and the cell, with the stress corrected for the finite cutoff.", "caveats": ["Sm's empty 4f level may really lie below the conduction band, and narrow the gap.", "Holding 4f in the core can leave false steps in formation energy against La and Lu, which keep it in the valence. We haven't measured them in vdW-DF3-opt2. A frozen 4f shell overstates the lanthanides' contraction. In our r²SCAN tests against measured cells, insulators' volumes were typically 2% too large with Pr or Nd and 1 to 2% too small with Dy to Tm, against 0.5% too large with Y, La or Lu.", "Spin–orbit coupling, which is left out, may narrow or close this gap. In our tests on 257 tellurides, pooled over methods from PBE and r²SCAN to hybrids and G₀W₀, it took 0.2 eV off the gap in the median, and up to 0.6.", "Our PAW files hold the 4f electrons of Sm in the core, as those of a trivalent ion, so its 4f moments and levels are left out unless a method treats that shell by name."]}, "notes": ["Sm is calculated as trivalent, with its 4f electrons held in the core, so their moment and levels are left out."], "structure": {"cell": {"a": 4.565, "b": 20.2, "c": 14.072}, "sites": [["Ba", "4a", 0, 0.1187, 0], ["Ba", "4a", 0, 0.1297, 0.3668], ["Sm", "4a", 0, 0.2093, 0.6667], ["In", "4a", 0, 0.4448, 0.2464], ["Te", "4a", 0, 0.0475, 0.6259], ["Te", "4a", 0, 0.2922, 0.0187], ["Te", "4a", 0, 0.3103, 0.3236], ["Te", "4a", 0, 0.3592, 0.6815], ["Te", "4a", 0, 0.4953, 0.9228]], "relaxed_in": "vdW-DF3-opt2", "starting_structure": "a measured one from the Crystallography Open Database", "before_relaxation": {"space_group": "Cmc2_1", "cell": {"a": 4.535, "b": 20.151, "c": 14.086}, "sites": [["Ba", "4a", 0, 0.1184, 0], ["Ba", "4a", 0, 0.1293, 0.3657], ["Sm", "4a", 0, 0.2089, 0.6646], ["In", "4a", 0, 0.444, 0.2475], ["Te", "4a", 0, 0.0476, 0.631], ["Te", "4a", 0, 0.2924, 0.0178], ["Te", "4a", 0, 0.3107, 0.3205], ["Te", "4a", 0, 0.3584, 0.6809], ["Te", "4a", 0, 0.496, 0.9199]]}}, "values": {"volume_Å3_per_atom": 36.05, "density_g_per_cm3": 6.03, "formation_energy_eV_per_atom": -1.334, "band_gap_eV": 0.54, "least_direct_gap_eV": 0.54, "magnetic_order_without_4f_moments": "none"}, "measured": ["Measured at 153 K: a = 4.535 Å, b = 20.151 Å and c = 14.086 Å (Yin et al., Inorganic Chemistry, 2012; COD 4330902). The relaxed volume is 0.8% larger. In the measured cell, the relaxed fractional coordinates put every atom within 0.08 Å of its measured place."], "notes_on_the_results": {"notes": ["Relaxed Ba₂SmInTe₅: space group Cmc2_1, 18 atoms in the primitive cell, 36.05 Å³ per atom, 6.03 g/cm³", "Neighbours: Ba1 and Ba2 have 8 Te at 3.45 to 4.01 Å. Sm has 6 Te at 3.03 to 3.32 Å [SmTe₆ octahedron, angles 83 to 95°]. In has 4 Te (1 at 2.76, 2 at 2.85 and 1 at 2.93 Å) [InTe₄, with angles of 94, 106, 107 and 121°]. Te1 has 2 In at 2.85 Å (107° apart), 1 Sm at 3.32 Å and 2 Ba at 3.80 and 4.01 Å. Te2 has 2 Sm at 3.09 Å (95° apart) and 3 Ba (2 at 3.50 and 1 at 3.51 Å). Te3 has 1 In at 2.93 Å, 2 Sm at 3.20 Å and 3 Ba (2 at 3.67 and 1 at 3.70 Å). Te4 has 1 Sm at 3.03 Å and 4 Ba (2 at 3.45 and 2 at 3.47 Å). Te5 has 1 In at 2.76 Å and 4 Ba (2 at 3.49 and 2 at 3.55 Å).", "Formation energy: −1.334 eV per atom, from bcc Ba (space group Im-3m), rhombohedral Sm (space group R-3m), tetragonal In (space group I4/mmm) and trigonal Te (space group P3_121).", "Holding 4f in the core can leave false steps in formation energy against La and Lu, which keep it in the valence. We haven't measured them in vdW-DF3-opt2. A frozen 4f shell overstates the lanthanides' contraction. In our r²SCAN tests against measured cells, insulators' volumes were typically 2% too large with Pr or Nd and 1 to 2% too small with Dy to Tm, against 0.5% too large with Y, La or Lu. Sm's empty 4f level may really lie below the conduction band, and narrow the gap.", "Magnetism: no moments survive from a start with parallel spins. Sm's 4f moment is left out, since its 4f electrons are held in the core.", "Band gap (vdW-DF3-opt2): 0.54 eV, direct, at Γ. Spin–orbit coupling, which is left out, may narrow or close this gap. In our tests on 257 tellurides, pooled over methods from PBE and r²SCAN to hybrids and G₀W₀, it took 0.2 eV off the gap in the median, and up to 0.6."]}, "run_times": {"this_calculation": ["The learned potential PET-OMat, first guess at the structure, which DFT may not use (18 atoms): 9 s on 4 vCPUs (AMD EPYC).", "VASP, vdW-DF3-opt2 single point, 2 runs (18 atoms): 69 s (10 k-points, spin-polarised, light settings) and 4.2 min (80 k-points) on 32 vCPUs (AMD EPYC).", "The learned potential PET-OMat, finite-difference Hessian to precondition DFT's relaxation, 2 runs (18 atoms): 8 to 10 s each on 4 vCPUs (AMD EPYC).", "VASP, vdW-DF3-opt2 relaxation, 2 runs (18 atoms): 5.4 min (20 k-points, 4 steps) and 6.8 min (40 k-points, 3 steps) on 32 vCPUs (AMD EPYC).", "VASP, vdW-DF3-opt2 single point with band energies (18 atoms, 40 k-points, bands at 82 k-points): 9.0 min on 32 vCPUs (AMD EPYC).", "Together these used 14 vCPU-hours."]}}